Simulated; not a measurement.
{"material": "amorphous SiO₂/largely crystalline HfO₂ with an oxide layer of 75% Tm and 25% Po", "family": "dipole layers between amorphous silica and largely crystalline hafnia", "design": {"dopant": "Po", "codopant": "Tm", "share": 75}, "added_cations_1e14_per_cm2": {"Po": 1.81, "Tm": 5.44}, "method": "Learned potentials made this structure. NEP89 quenched the two films, and PET-MAD relaxed them, and then, with every mass set to 25 u, melted the middle of the stack at 5000 K, held it at 3200 K for 4.5 ps, cooled it to 1400 K in 9 ps and then to 100 K, and relaxed it. r²SCAN in our DFT code at 500 eV (PAW, Γ point, dipole correction) then relaxed it for up to 12 steps, towards 0.12 eV/Å. Atoms tagged 0 stayed where the potentials put them, and those tagged 2 moved as one body. The undoped stacks' and crystalline oxides' values were calculated beforehand in our DFT code, with the same PAW files. A threshold shift is the vacuum step of a blank, which is the same stack with a layer of HfO₂, less this stack's. The learned potential is poor for open 4f shells, so it melted Lu in place of Tm, and only the DFT relaxation tells the two apart. There Tm is trivalent, with its 4f electrons held in the core, so their levels are left out of the gap.", "check_against_measurements": "This method missed its check: for six elements, differences between mean shifts were 0.32 V off, where 0.25 was allowed and predicting no change gives 0.44. That supports a large change's direction, and not its size. The other quantities are unchecked. No measured shift was compared for Po. No measured shift was compared for Tm.", "limits": "There is no silicon channel, gate metal or fixed charge, and the layer was put at the interface by hand. The potentials have no explicit long-range electrostatics. PET-MAD's energies favour large dipoles more than r²SCAN's do, so it probably exaggerates differences between layers. The slab's free faces can set its gap. The melt's height is fixed by an assumed volume for each oxide, which the added thickness mostly repeats.", "note": "This is one small glass. Its step scatters from glass to glass by 0.6 to 1.2 V, depending on the layer, so only the mean of many is a prediction. A state's shares are as our DFT code divides it among the atoms, and another division would give other shares.", "caution": "Some of these results are doubtful; see the notes after them.", "zero_of_the_shifts": "The blank only adds HfO₂ to HfO₂, which should shift nothing, yet its vacuum step lies 0.26 ± 0.05 V from that of the stack with no layer, for an unknown cause. So the zero of these shifts is unsure by about that much, and those from the blank were mostly more negative than the measured ones.", "threshold_shift_of_all_cells_V": {"mean": -0.529, "standard_error": 0.073, "cells": 125, "mean_from_the_stack_with_no_layer": -0.262}, "left_out_of_the_mean_because": "the gap was under 0.2 eV", "r2SCAN": {"vacuum_step_hafnia_less_silica_eV": -0.672, "slab_gap_eV": 0.034, "highest_filled_state_shares": {"O": 0.93, "Si": 0.0, "Hf": 0.05, "Tm": 0.0, "Po": 0.02}, "lowest_empty_state_shares": {"O": 0.49, "Si": 0.01, "Hf": 0.0, "Tm": 0.01, "Po": 0.49}, "threshold_shift_V": -0.419, "largest_force_left_eV_per_angstrom": 0.076, "dopants": {"Po": {"effective_coordination_number": 3.14, "oxygen_bond_angstrom": 2.071, "share_of_its_oxygens_on_Si": 0.57, "share_of_its_oxygens_on_Hf": 0.14}, "Tm": {"effective_coordination_number": 5.03, "oxygen_bond_angstrom": 2.196, "share_of_its_oxygens_on_Si": 0.54, "share_of_its_oxygens_on_Hf": 0.54}}, "Si_O_Si_bridges": 38, "oxygens_on_one_Si": 20, "O_O_bonds": 0}, "structure_from_the_learned_potentials": {"cell_angstrom": [10.5, 10.5, 29.0], "elements": "O O O Si O O Si Si O O O O O O Si O O Si Si O O O Si O O Si Si Si Si O O O Si Si O O O O O O O O O Si O Si O O O O O O Si Si Si O Si O Si O Si O O Si O Si Si O O O O O O O Hf Hf O O O Hf O O O Hf O Hf Hf O O O O Hf O Hf O O Hf O Hf O Hf O O Hf O Hf O O O O O O Hf O O O O Hf Hf Hf O O O O O Hf O Hf O O O Hf Hf Hf O O Hf O Hf O O O O O O O O O Tm Tm O O O Tm O O Tm O O Po Tm O O Po Tm", "tags": "010101000100110001111001111100000010100001110011001100111000000011110011212111122111122221111111211112222122122221112211222111121211211221221121111111111111111111111", "positions_angstrom": [[1.491, 1.993, 8.677], [8.62, 2.002, 13.26], [9.067, 2.102, 5.171], [4.445, 1.505, 11.542], [9.126, 8.83, 7.329], [0.61, 10.208, 17.1], [10.117, 4.784, 8.053], [3.852, 3.66, 6.34], [1.049, 8.034, 7.395], [4.945, 8.512, 10.004], [8.272, 7.332, 5.328], [5.706, 0.946, 7.898], [7.511, 2.272, 9.421], [0.165, 10.236, 8.729], [5.2, 6.271, 6.954], [8.322, 10.027, 5.133], [3.523, 3.583, 7.9], [0.611, 0.992, 9.645], [1.106, 8.817, 16.378], [6.7, 5.218, 17.077], [8.956, 0.628, 15.492], [2.605, 4.09, 5.428], [10.39, 8.672, 8.331], [3.806, 1.841, 10.048], [6.88, 8.39, 11.671], [8.726, 3.133, 10.127], [6.092, 9.413, 10.695], [5.772, 3.877, 16.611], [1.323, 4.971, 5.802], [8.034, 4.657, 5.525], [4.728, 7.453, 5.949], [4.507, 6.543, 8.402], [7.152, 0.854, 8.649], [3.943, 8.838, 6.244], [2.494, 7.58, 9.903], [4.949, 4.838, 6.25], [9.612, 4.42, 9.524], [9.481, 3.463, 7.349], [6.614, 1.457, 5.452], [8.233, 0.871, 7.43], [0.058, 4.29, 5.063], [7.154, 10.047, 9.59], [1.052, 3.689, 12.685], [3.832, 7.873, 9.061], [1.112, 4.947, 7.43], [1.286, 8.006, 5.783], [9.87, 1.95, 10.329], [2.314, 3.92, 10.276], [4.82, 10.1, 5.818], [6.773, 6.34, 7.216], [8.138, 3.928, 11.388], [10.367, 7.851, 9.734], [9.26, 3.594, 5.732], [5.319, 1.043, 6.308], [2.828, 2.832, 9.207], [1.218, 8.033, 12.211], [1.832, 4.707, 11.607], [9.29, 6.03, 7.413], [9.034, 8.709, 5.704], [0.013, 8.662, 5.055], [8.076, 6.075, 6.332], [2.578, 8.879, 5.394], [1.52, 6.485, 5.305], [8.101, 0.973, 5.807], [3.346, 1.159, 12.712], [1.103, 7.366, 10.741], [8.347, 0.567, 13.979], [2.037, 8.973, 15.04], [3.565, 8.89, 7.824], [4.25, 2.17, 5.912], [2.961, 5.584, 12.318], [5.376, 0.169, 11.371], [7.044, 5.419, 23.239], [6.205, 3.584, 15.115], [4.332, 5.656, 23.339], [2.51, 3.13, 17.906], [5.35, 2.7, 12.041], [4.875, 7.407, 15.895], [6.274, 0.546, 19.54], [4.448, 1.753, 23.378], [8.356, 0.304, 23.381], [1.868, 2.819, 16.015], [9.82, 3.542, 15.988], [8.829, 7.468, 19.648], [1.829, 7.725, 17.337], [7.113, 7.346, 22.553], [1.55, 3.612, 21.77], [5.41, 7.369, 23.772], [0.129, 3.536, 23.358], [0.756, 2.093, 18.243], [9.764, 5.888, 14.759], [2.995, 0.186, 14.39], [1.479, 10.36, 19.923], [4.418, 7.807, 20.031], [8.522, 1.3, 20.848], [6.605, 5.626, 12.862], [9.706, 9.126, 23.174], [3.511, 9.306, 21.238], [6.196, 7.254, 17.56], [6.549, 7.46, 19.558], [5.78, 9.164, 14.917], [8.172, 8.104, 23.945], [8.459, 6.229, 21.408], [9.322, 5.156, 22.933], [5.839, 2.003, 21.945], [1.043, 5.759, 19.281], [2.862, 2.162, 22.297], [5.042, 5.443, 21.524], [9.65, 5.627, 18.649], [2.478, 5.068, 22.776], [3.126, 0.045, 23.538], [8.631, 9.06, 21.464], [6.534, 3.924, 21.791], [2.026, 3.96, 19.816], [3.642, 1.605, 18.374], [6.161, 2.539, 17.537], [10.405, 6.816, 23.419], [4.321, 8.983, 23.008], [0.094, 1.708, 16.307], [3.245, 6.335, 16.746], [4.779, 3.703, 23.853], [5.64, 0.064, 23.499], [8.167, 3.343, 22.837], [7.623, 8.116, 14.82], [7.248, 3.779, 20.011], [10.324, 0.62, 19.382], [4.454, 6.521, 18.391], [9.533, 1.848, 22.715], [8.887, 1.322, 17.936], [0.354, 0.398, 23.326], [1.087, 1.012, 14.472], [7.416, 2.071, 19.049], [6.976, 0.163, 21.873], [4.969, 0.29, 17.894], [4.314, 9.118, 18.598], [3.025, 7.396, 23.234], [1.835, 0.266, 21.805], [6.468, 9.378, 16.931], [1.441, 6.874, 22.027], [5.946, 8.817, 21.605], [0.444, 1.863, 21.182], [0.258, 5.13, 21.321], [0.983, 8.842, 22.141], [9.253, 9.386, 18.981], [10.141, 8.317, 15.798], [8.239, 7.381, 17.564], [1.761, 5.108, 17.498], [4.191, 4.264, 16.895], [2.884, 7.378, 13.409], [8.857, 5.371, 16.691], [0.75, 5.804, 10.999], [4.424, 0.155, 15.823], [0.237, 7.379, 20.202], [8.664, 9.515, 16.947], [1.256, 0.527, 11.018], [4.202, 9.097, 13.65], [0.963, 4.44, 14.782], [6.787, 0.175, 14.094], [2.368, 6.038, 14.957], [9.382, 7.793, 13.809], [6.854, 3.457, 13.136], [2.674, 6.721, 20.338], [9.318, 10.044, 13.139], [7.677, 6.388, 11.41], [0.255, 1.514, 12.56]]}, "structure_after_r2SCAN": {"cell_angstrom": [10.5, 10.5, 29.0], "elements": "O O O Si O O Si Si O O O O O O Si O O Si Si O O O Si O O Si Si Si Si O O O Si Si O O O O O O O O O Si O Si O O O O O O Si Si Si O Si O Si O Si O O Si O Si Si O O O O O O O Hf Hf O O O Hf O O O Hf O Hf Hf O O O O Hf O Hf O O Hf O Hf O Hf O O Hf O Hf O O O O O O Hf O O O O Hf Hf Hf O O O O O Hf O Hf O O O Hf Hf Hf O O Hf O Hf O O O O O O O O O Tm Tm O O O Tm O O Tm O O Po Tm O O Po Tm", "tags": "010101000100110001111001111100000010100001110011001100111000000011110011212111122111122221111111211112222122122221112211222111121211211221221121111111111111111111111", "positions_angstrom": [[1.491, 1.993, 8.677], [8.937, 2.065, 13.128], [9.067, 2.102, 5.171], [4.54, 1.537, 11.458], [9.126, 8.83, 7.329], [0.937, 10.339, 16.948], [10.117, 4.784, 8.053], [3.852, 3.66, 6.34], [1.049, 8.034, 7.395], [4.96, 8.492, 10.022], [8.272, 7.332, 5.328], [5.706, 0.946, 7.898], [7.534, 2.254, 9.435], [0.153, 10.236, 8.718], [5.2, 6.271, 6.954], [8.322, 10.027, 5.133], [3.523, 3.583, 7.9], [0.631, 0.977, 9.624], [1.404, 8.974, 16.204], [7.0, 5.395, 16.944], [9.223, 0.783, 15.401], [2.605, 4.09, 5.428], [10.39, 8.672, 8.331], [3.868, 1.857, 9.988], [6.974, 8.284, 11.544], [8.771, 3.108, 10.088], [6.145, 9.391, 10.652], [6.084, 4.036, 16.561], [1.323, 4.971, 5.802], [8.034, 4.657, 5.525], [4.728, 7.453, 5.949], [4.507, 6.543, 8.402], [7.152, 0.854, 8.649], [3.943, 8.838, 6.244], [2.492, 7.626, 9.882], [4.949, 4.838, 6.25], [9.624, 4.435, 9.528], [9.481, 3.463, 7.349], [6.614, 1.457, 5.452], [8.233, 0.871, 7.43], [0.058, 4.29, 5.063], [7.194, 10.014, 9.544], [1.303, 3.836, 12.712], [3.842, 7.882, 9.054], [1.112, 4.947, 7.43], [1.286, 8.006, 5.783], [9.924, 1.964, 10.32], [2.35, 3.926, 10.26], [4.82, 10.1, 5.818], [6.773, 6.34, 7.216], [8.11, 3.975, 11.295], [10.36, 7.864, 9.751], [9.26, 3.594, 5.732], [5.319, 1.043, 6.308], [2.838, 2.827, 9.186], [1.271, 8.073, 12.207], [1.972, 4.819, 11.558], [9.29, 6.03, 7.413], [9.034, 8.709, 5.704], [0.013, 8.662, 5.055], [8.076, 6.075, 6.332], [2.578, 8.879, 5.394], [1.52, 6.485, 5.305], [8.101, 0.973, 5.807], [3.407, 1.277, 12.615], [1.125, 7.404, 10.738], [8.637, 0.657, 13.898], [2.295, 9.12, 14.844], [3.565, 8.89, 7.824], [4.25, 2.17, 5.912], [3.123, 5.774, 12.114], [5.451, 0.177, 11.302], [7.454, 5.524, 23.146], [6.421, 3.687, 15.047], [4.742, 5.761, 23.246], [2.872, 3.247, 17.813], [5.479, 2.72, 11.949], [5.179, 7.625, 15.82], [6.636, 0.671, 19.437], [4.859, 1.858, 23.286], [8.766, 0.409, 23.288], [2.218, 2.901, 15.909], [10.15, 3.706, 15.923], [9.192, 7.614, 19.558], [2.129, 7.878, 17.131], [7.524, 7.451, 22.46], [1.96, 3.717, 21.677], [5.82, 7.474, 23.679], [0.54, 3.641, 23.266], [1.113, 2.215, 18.151], [10.092, 6.087, 14.69], [3.244, 0.372, 14.372], [1.846, 10.463, 19.828], [4.796, 7.855, 19.975], [8.922, 1.413, 20.735], [6.842, 5.665, 12.876], [10.116, 9.231, 23.081], [3.909, 9.383, 21.138], [6.524, 7.46, 17.48], [6.945, 7.552, 19.466], [6.024, 9.356, 14.853], [8.582, 8.209, 23.853], [8.869, 6.334, 21.315], [9.732, 5.261, 22.84], [6.249, 2.108, 21.853], [1.376, 5.834, 19.211], [3.273, 2.267, 22.204], [5.452, 5.548, 21.431], [9.978, 5.788, 18.569], [2.888, 5.173, 22.683], [3.537, 0.15, 23.445], [9.041, 9.164, 21.371], [6.944, 4.029, 21.698], [2.408, 4.059, 19.7], [3.997, 1.731, 18.282], [6.544, 2.728, 17.474], [10.815, 6.921, 23.326], [4.732, 9.088, 22.916], [0.384, 1.856, 16.243], [3.586, 6.487, 16.667], [5.189, 3.808, 23.76], [6.05, 0.168, 23.406], [8.577, 3.448, 22.744], [7.833, 8.26, 14.711], [7.656, 3.886, 19.921], [10.706, 0.77, 19.328], [4.811, 6.633, 18.286], [9.943, 1.953, 22.623], [9.253, 1.414, 17.84], [0.764, 0.503, 23.233], [1.314, 1.118, 14.423], [7.79, 2.186, 18.963], [7.386, 0.268, 21.78], [5.317, 0.389, 17.853], [4.762, 9.163, 18.505], [3.435, 7.501, 23.142], [2.246, 0.371, 21.712], [6.801, 9.593, 16.827], [1.852, 6.978, 21.934], [6.357, 8.922, 21.513], [0.851, 1.975, 21.091], [0.66, 5.229, 21.22], [1.394, 8.947, 22.049], [9.655, 9.511, 18.901], [10.412, 8.542, 15.579], [8.572, 7.565, 17.428], [2.06, 5.245, 17.353], [4.506, 4.402, 16.834], [3.126, 7.568, 13.287], [9.162, 5.535, 16.631], [0.79, 5.836, 10.988], [4.7, 0.314, 15.764], [0.603, 7.474, 20.128], [8.979, 9.707, 16.912], [1.351, 0.521, 10.953], [4.466, 9.307, 13.563], [1.345, 4.612, 14.82], [7.048, 0.376, 13.944], [2.781, 6.203, 14.834], [9.598, 7.952, 13.772], [7.036, 3.302, 13.125], [3.026, 6.797, 20.209], [9.566, 10.058, 13.101], [7.668, 6.259, 11.249], [0.61, 1.682, 12.521]]}, "notes_on_the_results": {"known_limit": "Where our DFT code holds a lanthanide's 4f shell in the core, it uses pslibrary's PAW files with an added f projector. That projector was set by agreement with VASP, so a repeat in VASP isn't wholly independent. "}, "run_times": ["melt and quench of 2 cells with the learned potential PET-MAD, 64 runs (165 atoms): 2,279 to 7,648 s each on 4 vCPUs (AMD EPYC, Intel Xeon).", "r²SCAN relaxation in our DFT code, 127 runs (165 atoms): 363 to 1,879 s each on 16 vCPUs (AMD EPYC, Intel Xeon).", "HSE06 single point in our DFT code, 4 runs (165 atoms): 775 to 1,304 s each on 16 vCPUs (AMD EPYC, Intel Xeon)."]}